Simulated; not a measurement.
{"material": "amorphous SiO₂/largely crystalline HfO₂ with an oxide layer of Ra, at 3.6×10¹⁴ cations/cm²", "family": "thinner and thicker dipole layers between amorphous silica and largely crystalline hafnia", "design": {"dopant": "Ra", "codopant": null, "share": 50, "cations": 4}, "added_cations_1e14_per_cm2": {"Ra": 3.63}, "method": "Learned potentials made this structure. NEP89 quenched the two films, and PET-MAD relaxed them, and then, with every mass set to 25 u, melted the middle of the stack at 5000 K, held it at 3200 K for 4.5 ps, cooled it to 1400 K in 9 ps and then to 100 K, and relaxed it. r²SCAN at 500 eV (PAW, Γ point, dipole correction) then relaxed it for up to 12 steps, towards 0.12 eV/Å. Atoms tagged 0 stayed where the potentials put them, and those tagged 2 moved as one body. The undoped stacks' and crystalline oxides' values were calculated beforehand in the DFT code, with the same PAW files. A threshold shift is the vacuum step of a blank, which is the same stack with a layer of HfO₂, less this stack's. The blank's layer has as many cations as this one. What HSE06 adds to the blank is taken from a blank with eight. No cell was tested for whether bonds still join the silica to the hafnia.", "check_against_measurements": "At this dose the method failed its check. With La, Al and Y, mean shifts from the blank were 0.165 V off, where predicting no shift gives 0.166, though the three came out in the measured order. From the stack with no layer, which wasn't the check's zero, they were 0.05 V off. The measured values were interpolated or scaled from other doses, and the other elements and quantities are unchecked at this one. No measured shift was compared for Ra.", "limits": "There is no silicon channel, gate metal or fixed charge, and the layer was put at the interface by hand. The potentials have no explicit long-range electrostatics. PET-MAD's energies favour large dipoles more than r²SCAN's do, so it probably exaggerates differences between layers. The slab's free faces can set its gap. The melt's height is fixed by an assumed volume for each oxide, which the added thickness mostly repeats.", "note": "This is one small glass. Its step scatters from glass to glass by 0.6 to 1.2 V, depending on the layer, so only the mean of many is a prediction. A state's shares are as the DFT code divides it among the atoms, and another division would give other shares.", "zero_of_the_shifts": "The blank only adds HfO₂ to HfO₂, which should shift nothing, yet its vacuum step lies 0.21 ± 0.05 V from that of the stack with no layer, for an unknown cause. So the zero of these shifts is unsure by about that much, and those from the blank were mostly more negative than the measured ones.", "threshold_shift_of_all_cells_V": {"mean": -0.875, "standard_error": 0.082, "cells": 128, "mean_from_the_stack_with_no_layer": -0.662}, "r2SCAN": {"vacuum_step_hafnia_less_silica_eV": -0.875, "slab_gap_eV": 3.919, "highest_filled_state_shares": {"O": 0.93, "Si": 0.02, "Hf": 0.04, "Ra": 0.01}, "lowest_empty_state_shares": {"O": 0.51, "Si": 0.04, "Hf": 0.35, "Ra": 0.1}, "threshold_shift_V": -0.244, "largest_force_left_eV_per_angstrom": 0.063, "dopants": {"Ra": {"effective_coordination_number": 5.81, "oxygen_bond_angstrom": 2.764, "share_of_its_oxygens_on_Si": 0.43, "share_of_its_oxygens_on_Hf": 0.83}}, "Si_O_Si_bridges": 43, "oxygens_on_one_Si": 10, "O_O_bonds": 0}, "HSE06_on_that_structure": {"vacuum_step_hafnia_less_silica_eV": -0.991, "slab_gap_eV": 4.992}, "structure_from_the_learned_potentials": {"cell_angstrom": [10.5, 10.5, 28.0], "elements": "O O O O Si O O Si O O O Si O O Si O O Si O O O O O O O O O O Si O Si O Si O O Si O Si O O O O Si O Si O O Si O O Si Si Si O O Si O O O O O Si Si O Si Si O Si Si Si O O O O O O O O O O O Hf Hf O Hf Hf O O O O O O O O O O O O O Hf O Hf O Hf O O O Hf O O O O Hf O O O O O Hf O Hf O Hf Hf Hf Hf Hf Hf Hf Hf O O O Hf Hf O O Hf O O O Hf O Hf O Ra Ra O Ra O Ra O", "tags": "10111101010011110011001101001001100010001001010101010111000000010100100111211111222121211122212122222212121112221111221211211111212212222222111211111111", "positions_angstrom": [[1.427, 2.144, 9.6], [8.316, 8.392, 5.436], [4.845, 1.259, 12.801], [8.342, 9.15, 9.932], [1.385, 2.774, 11.068], [8.556, 5.361, 13.017], [6.318, 6.711, 5.258], [4.307, 2.144, 11.626], [1.421, 1.264, 5.512], [4.256, 1.528, 10.108], [6.534, 1.057, 5.937], [5.37, 5.598, 5.949], [3.843, 9.456, 10.175], [4.336, 5.455, 9.783], [9.052, 3.918, 13.618], [5.097, 3.539, 11.428], [9.181, 1.003, 5.578], [1.27, 0.757, 8.809], [8.432, 2.949, 12.426], [8.334, 1.378, 10.217], [0.269, 9.429, 5.712], [5.67, 9.144, 5.744], [8.086, 7.644, 12.403], [3.002, 7.51, 8.767], [2.613, 5.385, 7.553], [6.366, 5.844, 11.49], [7.86, 4.992, 8.114], [8.038, 2.604, 7.294], [4.881, 5.138, 11.306], [3.978, 0.631, 5.712], [2.709, 4.539, 6.168], [8.821, 6.001, 10.286], [2.497, 8.616, 9.835], [3.137, 3.019, 6.466], [5.168, 0.045, 8.01], [8.206, 8.943, 8.337], [1.364, 9.788, 9.502], [0.126, 0.5, 6.095], [1.202, 4.577, 5.576], [2.591, 0.856, 7.882], [2.67, 2.372, 12.032], [9.595, 8.329, 7.758], [6.825, 8.054, 6.019], [3.79, 5.499, 12.454], [2.78, 1.459, 6.381], [1.357, 4.351, 11.286], [8.992, 4.563, 5.774], [7.962, 6.157, 11.7], [10.44, 6.802, 5.784], [8.057, 10.439, 12.258], [10.389, 5.257, 6.257], [1.759, 8.044, 12.717], [3.793, 6.082, 8.393], [0.168, 3.872, 13.738], [9.442, 3.608, 9.877], [7.719, 10.467, 10.679], [3.939, 5.173, 5.281], [8.042, 10.459, 7.771], [7.034, 8.044, 7.648], [0.086, 0.824, 7.708], [4.993, 6.322, 7.35], [9.786, 8.22, 6.143], [7.77, 4.099, 6.764], [6.154, 10.339, 10.443], [9.235, 4.966, 8.983], [4.81, 0.108, 9.584], [6.305, 4.276, 6.106], [5.329, 0.082, 6.387], [9.138, 2.512, 11.036], [7.97, 1.132, 6.659], [10.423, 5.112, 7.891], [1.86, 7.847, 11.108], [2.189, 1.756, 17.048], [0.504, 9.088, 13.056], [5.78, 7.063, 22.688], [9.912, 3.374, 19.006], [10.099, 1.747, 16.85], [4.722, 8.929, 17.037], [5.017, 0.145, 18.989], [7.586, 9.261, 17.813], [8.542, 1.811, 20.926], [1.822, 8.808, 22.314], [4.409, 0.059, 21.215], [7.615, 1.516, 17.504], [9.656, 3.561, 21.215], [5.602, 5.357, 18.574], [5.82, 5.306, 20.732], [2.65, 3.995, 15.012], [4.48, 5.173, 16.93], [7.06, 3.899, 18.132], [8.222, 7.057, 22.74], [2.97, 0.059, 22.739], [3.293, 5.31, 20.927], [9.836, 5.072, 17.049], [0.529, 7.061, 22.686], [1.693, 6.99, 18.05], [5.78, 3.559, 22.69], [0.572, 8.807, 20.729], [2.97, 3.559, 22.742], [1.822, 5.309, 22.314], [8.221, 0.058, 22.739], [7.074, 8.808, 22.316], [2.041, 10.277, 18.587], [1.822, 1.807, 22.315], [9.882, 7.101, 19.132], [0.57, 5.31, 20.728], [10.387, 9.012, 16.864], [0.719, 8.676, 18.626], [4.576, 7.054, 19.164], [3.293, 1.81, 20.926], [8.544, 8.808, 20.925], [8.542, 5.31, 20.924], [8.737, 3.333, 17.118], [3.117, 8.533, 13.354], [4.624, 3.512, 19.091], [9.942, 0.126, 18.975], [8.221, 3.56, 22.742], [5.82, 1.801, 20.732], [1.985, 4.794, 13.178], [0.57, 1.8, 20.73], [3.32, 3.53, 16.865], [6.809, 6.81, 17.964], [7.073, 1.807, 22.316], [5.886, 8.582, 18.584], [3.587, 0.184, 17.309], [0.537, 5.387, 18.602], [0.792, 1.76, 18.545], [9.046, 9.122, 13.24], [4.407, 3.56, 21.219], [5.976, 2.022, 18.586], [2.97, 7.058, 22.74], [5.821, 8.807, 20.732], [3.152, 10.233, 15.476], [9.659, 0.06, 21.213], [7.073, 5.309, 22.317], [3.293, 8.809, 20.925], [0.53, 3.561, 22.684], [4.408, 7.061, 21.216], [5.78, 0.06, 22.688], [0.529, 0.059, 22.686], [8.558, 9.701, 15.045], [8.908, 10.439, 17.068], [0.074, 1.96, 11.634], [9.658, 7.06, 21.213], [1.318, 6.633, 13.47], [5.263, 9.682, 13.858], [8.472, 7.004, 16.138], [1.902, 3.929, 18.24], [1.326, 1.181, 14.474], [8.431, 3.627, 15.105], [3.085, 7.226, 15.844], [4.73, 1.939, 16.983]]}, "structure_after_r2SCAN": {"cell_angstrom": [10.5, 10.5, 28.0], "elements": "O O O O Si O O Si O O O Si O O Si O O Si O O O O O O O O O O Si O Si O Si O O Si O Si O O O O Si O Si O O Si O O Si Si Si O O Si O O O O O Si Si O Si Si O Si Si Si O O O O O O O O O O O Hf Hf O Hf Hf O O O O O O O O O O O O O Hf O Hf O Hf O O O Hf O O O O Hf O O O O O Hf O Hf O Hf Hf Hf Hf Hf Hf Hf Hf O O O Hf Hf O O Hf O O O Hf O Hf O Ra Ra O Ra O Ra O", "tags": "10111101010011110011001101001001100010001001010101010111000000010100100111211111222121211122212122222212121112221111221211211111212212222222111211111111", "positions_angstrom": [[1.428, 2.204, 9.487], [8.316, 8.392, 5.436], [4.573, 1.293, 12.812], [8.303, 9.144, 9.926], [1.316, 2.896, 10.918], [8.66, 5.337, 12.912], [6.318, 6.711, 5.258], [4.252, 2.195, 11.571], [1.421, 1.264, 5.512], [4.2, 1.522, 10.078], [6.534, 1.057, 5.937], [5.37, 5.598, 5.949], [3.828, 9.439, 10.112], [4.356, 5.442, 9.753], [9.118, 3.853, 13.456], [5.184, 3.495, 11.338], [9.181, 1.003, 5.578], [1.27, 0.757, 8.809], [8.405, 2.93, 12.286], [8.304, 1.374, 10.078], [0.269, 9.429, 5.712], [5.67, 9.144, 5.744], [8.144, 7.634, 12.314], [3.036, 7.538, 8.658], [2.613, 5.385, 7.553], [6.431, 5.809, 11.419], [7.86, 4.992, 8.114], [8.038, 2.604, 7.294], [4.951, 5.099, 11.248], [3.978, 0.631, 5.712], [2.709, 4.539, 6.168], [8.878, 6.019, 10.236], [2.496, 8.588, 9.762], [3.137, 3.019, 6.466], [5.168, 0.045, 8.01], [8.206, 8.943, 8.337], [1.359, 9.794, 9.505], [0.126, 0.5, 6.095], [1.202, 4.577, 5.576], [2.591, 0.856, 7.882], [2.639, 2.606, 11.877], [9.595, 8.329, 7.758], [6.825, 8.054, 6.019], [3.86, 5.437, 12.381], [2.78, 1.459, 6.381], [1.253, 4.465, 11.122], [8.992, 4.563, 5.774], [8.017, 6.144, 11.641], [10.44, 6.802, 5.784], [8.127, 10.485, 12.169], [10.389, 5.257, 6.257], [1.938, 7.949, 12.553], [3.793, 6.082, 8.393], [0.23, 3.786, 13.543], [9.432, 3.584, 9.797], [7.697, 10.496, 10.623], [3.939, 5.173, 5.281], [8.042, 10.459, 7.771], [7.034, 8.044, 7.648], [0.086, 0.824, 7.708], [4.993, 6.322, 7.35], [9.786, 8.22, 6.143], [7.77, 4.099, 6.764], [6.119, 10.379, 10.476], [9.235, 4.966, 8.983], [4.78, 0.11, 9.575], [6.305, 4.276, 6.106], [5.329, 0.082, 6.387], [9.123, 2.474, 10.924], [7.97, 1.132, 6.659], [10.423, 5.112, 7.891], [1.85, 7.707, 10.94], [2.685, 1.496, 16.601], [0.727, 9.065, 12.845], [6.298, 6.806, 22.183], [10.398, 3.132, 18.568], [10.548, 1.535, 16.413], [5.412, 8.814, 16.443], [5.475, -0.126, 18.538], [8.186, 9.001, 17.578], [9.061, 1.554, 20.42], [2.341, 8.551, 21.809], [4.927, -0.197, 20.71], [8.047, 1.27, 17.026], [10.175, 3.304, 20.71], [6.117, 5.114, 18.051], [6.339, 5.049, 20.227], [2.876, 3.884, 14.747], [5.016, 4.846, 16.421], [7.554, 3.603, 17.866], [8.74, 6.8, 22.235], [3.488, -0.198, 22.234], [3.812, 5.053, 20.421], [10.366, 4.768, 16.586], [1.048, 6.804, 22.181], [2.19, 6.739, 17.487], [6.298, 3.302, 22.184], [1.091, 8.55, 20.224], [3.489, 3.302, 22.237], [2.34, 5.052, 21.809], [8.74, -0.198, 22.233], [7.593, 8.551, 21.81], [2.53, 10.018, 18.176], [2.341, 1.55, 21.809], [10.4, 6.845, 18.619], [1.089, 5.053, 20.223], [10.866, 8.83, 16.382], [1.225, 8.417, 18.098], [5.084, 6.801, 18.648], [3.812, 1.553, 20.42], [9.063, 8.551, 20.42], [9.06, 5.053, 20.419], [9.184, 3.099, 16.782], [3.381, 8.407, 12.956], [5.059, 3.252, 18.57], [10.451, -0.106, 18.522], [8.74, 3.304, 22.237], [6.339, 1.544, 20.227], [2.031, 4.705, 13.057], [1.088, 1.543, 20.225], [3.79, 3.274, 16.475], [7.257, 6.55, 17.338], [7.592, 1.55, 21.811], [6.412, 8.32, 18.054], [4.04, -0.09, 16.88], [1.063, 5.159, 18.098], [1.286, 1.535, 18.071], [9.264, 9.108, 12.941], [4.926, 3.303, 20.713], [6.419, 1.757, 18.093], [3.489, 6.802, 22.234], [6.34, 8.55, 20.227], [3.393, 9.793, 15.2], [10.177, -0.197, 20.708], [7.592, 5.052, 21.811], [3.812, 8.552, 20.42], [1.048, 3.304, 22.179], [4.927, 6.804, 20.71], [6.299, -0.197, 22.183], [1.048, -0.198, 22.181], [8.829, 9.558, 14.734], [9.368, 10.217, 16.695], [0.079, 1.947, 11.483], [10.177, 6.803, 20.708], [1.473, 6.594, 13.388], [5.575, 9.67, 13.581], [9.132, 6.782, 15.666], [2.381, 3.626, 17.859], [1.802, 0.952, 14.103], [8.508, 3.565, 14.913], [3.743, 6.958, 15.337], [5.198, 1.653, 16.474]]}, "run_times": ["melt and quench of 2 cells with the learned potential PET-MAD, 64 runs (152 atoms): 1,861 to 4,522 s each on 4 vCPUs (AMD EPYC, Intel Xeon).", "r²SCAN relaxation, 128 runs (152 atoms): 225 to 1,373 s each on 16 vCPUs (AMD EPYC, Intel Xeon).", "HSE06 single point, 4 runs (152 atoms): 377 to 443 s each on 16 vCPUs (AMD EPYC)."]}